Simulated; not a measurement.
{"property": "formation energy and charge levels of a defect in a 2D semiconductor or insulator", "host": "monolayer h-BN (honeycomb)", "formula": "BN", "defect": "an adatom of Co", "symbol": "Co_ad", "series": ["Adatoms on monolayer h-BN, with what is put in changing", "Monolayers with Co as an adatom, with the host changing"], "method": "Plane-wave PAW DFT in our DFT code, on a free-standing monolayer that repeats only in its plane, with no symmetry and no vibrations. r²SCAN+rVV10 made 86 rough relaxations in a cell of 50 sites at one k-point, from different sites, remade bonds, random moves and net spins, and from the lowest neutral shapes among 120 relaxations in the learned potential PET-MAD and in another. r²SCAN+rVV10 relaxed the lowest few at each charge in the main cell of 162 sites at Γ, and HSE06, which has no dispersion here, relaxed the lowest few of those, and each charge's shape at the next. r²SCAN+rVV10 also tried HSE06's lowest. rev-vdW-DF2 relaxed only r²SCAN+rVV10's lowest, or failing that HSE06's. Each of these three functionals has its own lattice, which is held. Forces were brought under 0.025 eV/Å. The charges from −2 to +2 were tried. The screened hybrid is a single point on HSE06's structure. It is r²SCAN with a share of exact exchange that follows the sheet's calculated screening, from 18% at short range to 100% at long range. Spin–orbit coupling is only in the values that name it, which are single points with any moment along the normal. Each listed charge's lowest state in the main cell was tested by our DFT code's search for lower electronic states. A charged cell is corrected to a lone defect by our own form of the dielectric-slab correction (after Komsa and others, Phys. Rev. X 4, 031044), with r²SCAN+rVV10's static polarisabilities and the far atoms' potentials.", "lab_check_and_known_error": "This kind missed its lab check for levels, sites and ionisation energies, and passed it for the type of doping. The levels were measured by tunnelling in Mo and W dichalcogenides on substrates, while these sheets are free, and are themselves uncertain by 0.1 to 0.35 eV. With spin–orbit shifts added, HSE06's one-electron levels missed 21 measured depths by 0.30 eV on average (14% of the gap, against a mark of 10%), mostly by being shallower, and ordered 87% of clearly different pairs rightly. Its charge transition levels missed 12 by 0.29 eV (15%), the screened hybrid's by 0.27 (14%), and both ordered only 55% rightly. HSE06 had the measured type of doping in 24 of 26 cases, and the site, shape or spin in 10 of 14, some of them measured on thicker crystals, and two hosts' ionisation energies missed by 3% on average. Before doubtful measurements were set aside those were 25 of 29, 10 of 15 and, for three hosts, 6%. No formation energy was checked against a measurement. In r²SCAN+rVV10, and mostly in Mo and W dichalcogenides, a cell about twice as large moved formation energies and levels by 0.02 eV on average (under 1% of the mean energy or gap), though a shallow carrier's can move by 0.2. In that functional VASP repeated 49 formation energies to 0.02 eV on average (0.7% of their mean size), and 99 levels to under 0.01 eV (0.3% of the gap). In 59 cases from across this kind, a search with three times the starts found an HSE06 state that was over 0.1 eV lower (4% of a typical gap) at 10 of 195 charges, by up to 0.85 eV, though at none in a Mo or W dichalcogenide.", "definitions": "A defect counts as named while its guests stay near their sites and no other atom leaves its own by most of a bond. Other defects of the same atoms, such as swaps, weren't searched in full. Charge transition levels are thermodynamic, between the lowest shapes and spins found at each charge, and include the weakly screened energy of charging a sheet in vacuum. Of the band gaps, only the screened hybrid's and G₀W₀'s have that energy too, so a level just beyond another method's edge (a negative depth) can be inside a free sheet's gap. The screened hybrid's depths can be a few tenths of an eV too large, as its gap is mostly wider than G₀W₀'s and lacks spin–orbit coupling. A substrate or a dielectric would narrow the gap, and make donors and acceptors shallower. A carrier spreads over the cell if its mean weight on the outer half of the atoms is over 60% of that on all. A charge that is only such a carrier isn't counted, and a method that doesn't hold a charge has no value for its levels. A defect that is positive at mid-gap acts as a donor, and one that is negative as an acceptor, while a neutral one may still be a deep trap. There two charges are given where a level lies within 0.1 eV, and a neutral defect's spread carrier counts as given up. The screening length is 2π times the in-plane polarisability. One-electron levels are Kohn–Sham eigenvalues above that method's valence band, aligned by the far atoms with no charge correction. They're among the ten bands on either side of the last filled one, less those that spread over the cell. Without spin or spin–orbit coupling each holds two electrons. HSE06's solid reservoirs have r²SCAN+rVV10's cells, which are scaled to its own minimum unless they hold layers, chains or molecules. In a limit that is rich in one of the host's elements, the monolayer sets the other's, and no further compound is considered. A method in which the monolayer is unstable against its elements has no such limits. Heights count from the bent sheet, and nearest atoms are in Å from the defect's middle, with z along the normal. Moments are Hirshfeld's. A small v is a vacancy.", "notes": ["The bottom of this sheet's conduction band is a weakly bound state near the vacuum level, so depths from it are less sure.", "The functionals differ over magnetic metals, and HSE06 suits them least, so formation energies from metallic Co are less sure, though the levels don't rest on that. In HSE06, r²SCAN+rVV10 and rev-vdW-DF2 that metal has 2.0, 1.7 and 1.6 μB, and a cohesion of 3.2, 4.9 and 5.2 eV an atom.", "At the charge +2, HSE06 didn't hold a further hole at the defect.", "At the charge -2, HSE06 didn't hold a further electron at the defect."], "host_values": {"lattice_constants_Å": {"HSE06": [2.495], "r²SCAN+rVV10": [2.499], "rev-vdW-DF2": [2.509]}, "bonds_in_HSE06_Å": {"B–N": [1.44]}, "band_gap_eV": {"HSE06": 5.67, "screened hybrid": 7.72, "r²SCAN+rVV10": 5.21, "rev-vdW-DF2": 4.36, "r²SCAN+rVV10 with spin–orbit coupling": 5.21, "G₀W₀ from r²SCAN, on HSE06's structure": 7.34}, "valence_band_from_the_vacuum_eV": {"HSE06": -6.57, "screened hybrid": -7.85, "r²SCAN+rVV10": -6.04, "rev-vdW-DF2": -5.97, "r²SCAN+rVV10 with spin–orbit coupling": -6.04}, "static_screening_length_in_r²SCAN+rVV10_Å": 8.6, "formation_energy_eV_per_formula_unit": {"HSE06": -2.67, "r²SCAN+rVV10": -2.69, "rev-vdW-DF2": -2.55}}, "formation_energy_when_neutral_eV": {"from hcp Co": {"HSE06": 3.27, "r²SCAN+rVV10": 4.13, "rev-vdW-DF2": 4.6}}, "energy_released_as_the_free_neutral_atom_joins_the_sheet_eV": {"HSE06": -0.03, "r²SCAN+rVV10": 0.76, "rev-vdW-DF2": 0.57}, "charge_with_the_Fermi_level_at_mid_gap": {"HSE06": "0", "screened hybrid": "0", "r²SCAN+rVV10": "0", "rev-vdW-DF2": "0"}, "charges_stable_within_the_gap": {"HSE06": [1, 0, -1], "screened hybrid": [1, 0, -1]}, "charge_transition_levels": [{"transition": "(+1/0)", "from_the_vacuum_eV": {"HSE06": -4.64, "screened hybrid": -4.78, "r²SCAN+rVV10": -4.89, "rev-vdW-DF2": -4.97, "r²SCAN+rVV10 with spin–orbit coupling": -4.89}, "above_the_valence_band_eV": {"HSE06": 1.92, "screened hybrid": 3.06, "r²SCAN+rVV10": 1.15, "rev-vdW-DF2": 1.0, "r²SCAN+rVV10 with spin–orbit coupling": 1.15}, "below_the_conduction_band_eV": {"HSE06": 3.74, "screened hybrid": 4.66, "r²SCAN+rVV10": 4.06, "rev-vdW-DF2": 3.36, "r²SCAN+rVV10 with spin–orbit coupling": 4.06}}, {"transition": "(0/-1)", "from_the_vacuum_eV": {"HSE06": -1.65, "screened hybrid": -1.56, "r²SCAN+rVV10": -1.61, "rev-vdW-DF2": -2.12, "r²SCAN+rVV10 with spin–orbit coupling": -1.61}, "above_the_valence_band_eV": {"HSE06": 4.92, "screened hybrid": 6.29, "r²SCAN+rVV10": 4.43, "rev-vdW-DF2": 3.85, "r²SCAN+rVV10 with spin–orbit coupling": 4.43}, "below_the_conduction_band_eV": {"HSE06": 0.75, "screened hybrid": 1.43, "r²SCAN+rVV10": 0.78, "rev-vdW-DF2": 0.51, "r²SCAN+rVV10 with spin–orbit coupling": 0.78}}], "agreement_of_the_methods": "HSE06, r²SCAN+rVV10 and rev-vdW-DF2 agree on the sign of the formation energy from the elements, and span 1.33 eV, or 29% of the largest. HSE06, screened hybrid, r²SCAN+rVV10 and rev-vdW-DF2 agree on its charge at mid-gap. From the vacuum, the 4 functionals' (+1/0) levels span 0.33 eV, or 6% of HSE06's gap. From the vacuum, the 4 functionals' (0/-1) levels span 0.56 eV, or 10% of HSE06's gap.", "states": [{"charge": 1, "method": "HSE06", "net_spin_μB": 2, "structure": "One Co lies 1.72 Å from the sheet's middle plane, in a hollow, with 3 N at 2.20 Å and 3 B at 2.28 Å.", "largest_moments_μB": ["Co 1.93"], "Bader_charges_e": ["Co +0.78"], "one_electron_levels_in_the_gap_eV": {"HSE06": ["2.42: up, empty, 81% on Co, 11% on N, 7% on B", "5.15 (×2): up, empty, 53% on B, 27% on N, 20% on Co", "5.59: up, empty, 65% on B, 31% on N", "2.86: down, empty, 80% on Co, 12% on N, 8% on B", "4.35 (×2): down, empty, 82% on Co, 11% on B, 7% on N", "5.35 (×2): down, empty, 60% on B, 25% on N, 15% on Co", "5.62: down, empty, 66% on B, 31% on N"], "r²SCAN+rVV10 with spin–orbit coupling": ["1.56: empty", "2.20: empty", "2.66 (×2): empty", "4.38 (×2): empty", "4.54 (×2): empty", "4.85 (×2): empty", "5.04 (×2): empty", "5.07 (×2): empty", "5.19 (×2): empty"]}, "charge_correction_eV": 0.96, "nearest_atoms": ["Co 0.00 0.00 1.83", "N 1.25 0.72 0.17", "N 0.00 -1.44 0.17", "N -1.25 0.72 0.16", "B 1.28 -0.74 0.09", "B 0.00 1.47 0.09", "B -1.28 -0.74 0.09"]}, {"charge": 0, "method": "HSE06", "net_spin_μB": 3, "structure": "One Co lies 1.98 Å from the sheet's middle plane, in a hollow, with 3 N at 2.45 Å and 3 B at 2.45 Å.", "largest_moments_μB": ["Co 2.80"], "Bader_charges_e": ["Co +0.08"], "one_electron_levels_in_the_gap_eV": {"HSE06": ["0.18: up, filled, 95% on Co", "0.27 (×2): up, filled, 91% on Co, 7% on N", "2.91: up, filled, 81% on Co, 12% on N, 8% on B", "1.61: down, filled, 95% on Co", "1.67 (×2): down, filled, 91% on Co, 5% on N", "4.93: down, empty, 64% on Co, 19% on N, 17% on B"], "r²SCAN+rVV10 with spin–orbit coupling": ["0.11 (×2): filled", "0.68: filled", "0.73 (×2): filled", "1.73: filled", "1.80 (×2): filled", "2.40: filled", "4.27: empty", "4.86 (×2): empty", "5.15 (×2): empty"]}, "nearest_atoms": ["Co 0.00 0.00 1.99", "N 0.00 -1.44 0.01", "N 1.25 0.72 0.01", "B 1.26 -0.72 0.02", "N -1.25 0.72 0.01", "B -1.26 -0.72 0.02", "B 0.00 1.46 0.02"], "next_states_found": [{"higher_by_eV": {"HSE06": 0.03}, "net_spin_μB": 3, "structure": "One Co lies 2.24 Å from the sheet's middle plane, bridging two atoms, with 1 B at 2.28 Å and 1 N at 2.36 Å."}, {"higher_by_eV": {"HSE06": 0.03}, "net_spin_μB": 3, "structure": "One Co lies 2.38 Å from the sheet's middle plane, in line with a site of N along the normal, with 1 N at 2.27 Å."}]}, {"charge": -1, "method": "HSE06", "net_spin_μB": 2, "structure": "One Co lies 2.51 Å from the sheet's middle plane, in line with a site of B along the normal, with 1 B at 2.19 Å. The sheet bends by 0.3 Å across the cell.", "largest_moments_μB": ["Co 2.14", "B -0.06"], "Bader_charges_e": ["Co -0.43"], "one_electron_levels_in_the_gap_eV": {"HSE06": ["0.27 (×2): up, filled, 69% on N, 20% on Co, 10% on B", "0.69 (×2): up, filled, 73% on Co, 22% on N, 5% on B", "1.57: up, filled, 87% on Co, 8% on N, 5% on B", "1.75 (×2): up, filled, 98% on Co", "3.74: up, filled, 73% on Co, 15% on N, 13% on B", "0.35 (×2): down, filled, 86% on N, 14% on B", "3.03 (×2): down, filled, 98% on Co", "3.30: down, filled, 63% on Co, 20% on B, 17% on N", "4.11: down, filled, 82% on Co, 10% on N, 8% on B"], "r²SCAN+rVV10 with spin–orbit coupling": ["0.32 (×4): filled", "1.34 (×2): filled", "2.12: filled", "2.56: filled", "2.63: filled", "3.11: filled", "3.28: filled", "3.49: filled", "3.55: filled", "3.69: filled"]}, "charge_correction_eV": 1.02, "nearest_atoms": ["Co 0.00 0.00 2.76", "B -0.01 0.00 0.57", "N 1.25 -0.73 0.24", "N -0.01 1.46 0.24", "N -1.27 -0.73 0.23"]}], "lowest_neutral_shapes_of_the_search": [{"method": "r²SCAN+rVV10, roughly, in the small cell", "above_the_lowest_eV": 0.0, "net_spin_μB": 3, "structure": "One Co lies 1.85 Å from the sheet's middle plane, in a hollow, with 3 B at 2.35 Å and 3 N at 2.36 Å."}, {"method": "r²SCAN+rVV10, roughly, in the small cell", "above_the_lowest_eV": 0.14, "net_spin_μB": 3, "structure": "One Co lies 2.10 Å from the sheet's middle plane, in line with a site of B along the normal, with 1 B at 2.10 Å."}, {"method": "r²SCAN+rVV10, roughly, in the small cell", "above_the_lowest_eV": 0.15, "net_spin_μB": 3, "structure": "One Co lies 2.20 Å from the sheet's middle plane, in line with a site of N along the normal, with 1 N at 2.13 Å."}, {"method": "r²SCAN+rVV10, roughly, in the small cell", "above_the_lowest_eV": 0.38, "net_spin_μB": 1, "structure": "One Co lies 2.06 Å from the sheet's middle plane, bridging two atoms, with 1 N at 2.08 Å and 1 B at 2.30 Å."}], "run_times": ["r²SCAN+rVV10 single point in our DFT code (50 atoms): 9 s on 4 vCPUs (AMD EPYC).", "r²SCAN+rVV10 rough relaxations of the search, up to eight in turn, in our DFT code, 19 runs (51 atoms): 63 to 6,747 s each on 4 vCPUs (AMD EPYC, Intel Xeon).", "relaxations with a learned potential, and not DFT (51 atoms): 11 s on one shared H100.", "relaxations with the learned potential PET-MAD, and not DFT (51 atoms): 140 s on 16 vCPUs (AMD EPYC).", "r²SCAN+rVV10 single point in our DFT code, 5 runs (162 to 163 atoms): 28 to 153 s each on 16 vCPUs (AMD EPYC).", "r²SCAN+rVV10 relaxation in our DFT code, 10 runs (163 atoms): 104 to 2,145 s each on 16 vCPUs (AMD EPYC, Intel Xeon, Intel Xeon 6975P-C).", "HSE06 single point in our DFT code (162 atoms): 16 s on one H200.", "HSE06 relaxation in our DFT code, 8 runs (163 atoms): 411 to 8,265 s each on 16 vCPUs (AMD EPYC, AMD EPYC 9755, Intel Xeon).", "HSE06 relaxation in our DFT code (163 atoms): 18 s on one H200.", "HSE06 relaxation in our DFT code (163 atoms): 84 s on one H100.", "HSE06 search for a lower electronic state in our DFT code, 4 runs (163 atoms): 1,080 to 1,772 s each on 32 vCPUs (AMD EPYC, Intel Xeon).", "r²SCAN+rVV10 search for a lower electronic state in our DFT code, 3 runs (163 atoms): 291 to 669 s each on 16 vCPUs (AMD EPYC, Intel Xeon).", "screened hybrid single point in our DFT code (162 atoms): 33 s on one H200.", "screened hybrid single point with a search for a lower electronic state in our DFT code, 3 runs (163 atoms): 3,751 to 6,350 s each on 32 vCPUs (AMD EPYC, AMD EPYC 9755, Intel Xeon).", "rev-vdW-DF2 single point in our DFT code (162 atoms): 27 s on 16 vCPUs (AMD EPYC).", "rev-vdW-DF2 relaxation with a search for a lower electronic state in our DFT code, 3 runs (163 atoms): 154 to 349 s each on 16 vCPUs (AMD EPYC).", "r²SCAN+rVV10 spin–orbit single point in our DFT code (162 atoms): 14 s on one H200.", "r²SCAN+rVV10 spin–orbit single point with a search for a lower electronic state in our DFT code (163 atoms): 29 s on one H100.", "r²SCAN+rVV10 spin–orbit single point with a search for a lower electronic state in our DFT code, 2 runs (163 atoms): 488 to 692 s each on 32 vCPUs (AMD EPYC, Intel Xeon)."]}